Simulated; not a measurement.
{"formula": "Li2MgHg4Cd", "space_group": "R-3m", "property": "Bader charges", "method": {"name": "r²SCAN, with Bader's analysis of the density", "program": "our DFT code", "known_error": "In our tests on over 100 crystals, our DFT code's and VASP's mean charges of an element differed by 0.01 e in the median, and by about 0.3 e at most, in perchlorates, where our DFT code's match a calculation with all the electrons."}, "notes": ["Sites are numbered by element in the order of the structure's list, and are given only where an element's atoms differ by 0.05 e or more.", "A Bader charge is not an oxidation state: in a salt it's usually smaller, and in an alloy it also counts how the atoms share the space.", "Our own script averages the atoms' charges, and gives any maximum of the density on a bond between two like atoms of a non-metal or metalloid to those atoms.", "Electrons between the atoms, as in an electride, count as an atom's unless the density has a maximum there.", "The values leave out spin–orbit coupling."], "structure": {"cell": {"a": 4.826, "c": 23.71}, "sites": [["Li", "6c", 0, 0, 0.2483], ["Mg", "3a", 0, 0, 0], ["Hg", "6c", 0, 0, 0.1216], ["Hg", "6c", 0, 0, 0.3723], ["Cd", "3b", 0, 0, 0.5]], "relaxed_in": "r²SCAN", "starting_structure": "a calculated one from the Alexandria database"}, "values": {"mean_charges_e": {"Li": 0.88, "Mg": 1.55, "Hg": -0.89, "Cd": 0.24}, "charges_of_unlike_sites_e": {"Hg1": -0.79, "Hg2": -0.99}, "mean_basin_volumes_Å3": {"Li": 3.9, "Mg": 6.7, "Hg": 31.2, "Cd": 20.4}}, "ground_state": {"method": "r²SCAN", "program": "our DFT code", "energy_above_hull_meV_per_atom": 3, "magnetic_order": "none"}, "run_times": {"this_property": ["Our DFT code, r²SCAN single point with Bader charges (8 atoms, 500 k-points): 19 s on 4 vCPUs (Intel Xeon)."]}}